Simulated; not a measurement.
{"formula": "Sr3CaCu4O8", "space_group": "Pmmm", "property": "surface energy and band edges", "of": {"face": "(0 0 1)", "terminations": ["SrO, with CuO at 1.97 Å, SrO at 3.93 Å, CuO at 5.91 Å and CaO at 7.78 Å beneath it as cut", "CuO, with SrO at 1.96 Å, CuO at 3.94 Å and CaO at 5.81 Å beneath it as cut"]}, "method": {"name": "r²SCAN on a slab, with HSE06 for the band edges that are marked so", "program": "dft", "known_error": "Magnets with a gap are untested, and on ten faces of other crystals ionisation energies were on average 0.8 eV too low in r²SCAN and 0.4 eV off in HSE06, and up to 1.7 and 1.1 too low."}, "notes": ["The slab was started in the crystal's magnetic order, and no other was tried at the face.", "The band edges given are the crystal's own.", "The surface stress is rough: in our test on one face of a metal, it went from 0.8 to 1.9 N/m with the mesh and the thickness.", "The moments are sizes, for each element's outermost atoms, however deep those lie. Each is within a sphere whose radius is about 0.4 of its atom's shortest bond, so a change in that bond at the face changes the value by that alone.", "The cut breaks 15.2 Sr–O (2.59 Å) and 7.6 Cu–O (1.96 Å) bonds per nm², for the two new faces together.", "The slab's two sides differ, so its energy and stress are their means, and any pair of numbers is in the order of the terminations.", "The slab's atoms weren't shaken in DFT, so any distortion that orders the orbitals at the face may have been missed. In our tests with a U on six faces whose ions have a choice of orbitals, shaking lowered two surface energies, by 12 and 23%.", "The slab is bare and stoichiometric. A learned potential (PET-OMat) chose its cut and starting positions, from which r²SCAN relaxed it, with its middle held. A reconstruction may have been missed.", "The remaining notes are on the crystal's structure and ground state.", "r²SCAN can choose the wrong magnetic order, or give one to a crystal that really has none."], "caution": "Some of these results are doubtful; see the notes after them.", "values": {"mean_surface_energy_J_per_m2": 1.19, "ionisation_energy_eV": [2.61, 6.01], "electron_affinity_eV": [2.49, 5.89], "ionisation_energy_hse06_eV": [3.72, 6.33], "electron_affinity_hse06_eV": [1.54, 4.16], "work_function_eV": [2.51, 5.91], "mean_tensile_surface_stress_averaged_over_directions_N_per_m": 2.4, "outer_atoms_move_out_from_slab_middle_A": [{"Sr": -0.09, "O": -0.02}, {"O": 0.02, "Cu": -0.06}], "moment_within_spheres_of_topmost_atoms_μB": [{"Cu": 0.45}, {"Cu": 0.43}], "their_moment_within_spheres_in_the_crystal_μB": [{"Cu": 0.46}, {"Cu": 0.46}]}, "structure": {"cell": {"a": 3.372, "b": 3.901, "c": 15.558}, "sites": [["Sr", "1a", 0, 0, 0], ["Sr", "2q", 0, 0, 0.2527], ["Ca", "1c", 0, 0, 0.5], ["Cu", "2t", 0.5, 0.5, 0.1262], ["Cu", "2t", 0.5, 0.5, 0.3777], ["O", "1f", 0.5, 0.5, 0], ["O", "1h", 0.5, 0.5, 0.5], ["O", "2s", 0.5, 0, 0.1266], ["O", "2s", 0.5, 0, 0.3818], ["O", "2t", 0.5, 0.5, 0.2524]], "relaxed_in": "r²SCAN", "starting_structure": "a calculated one from the Materials Project", "slab": {"atoms": 64, "thickness_A": 31.1, "surface_cell": {"a": 5.16, "b": 5.16, "gamma": 98.3}}}, "ground_state": {"method": "r²SCAN", "program": "dft", "energy_above_hull_meV_per_atom": 17, "magnetic_order": "antiferromagnetic"}, "notes_on_the_results": {"notes": ["The slab has next to no gap. That may be because its faces have states of their own or charge passes between them, but also because its d or f electrons have filled other orbitals than in the crystal, so all its values are doubtful.", "HSE06 was run on a mesh that is coarse for a slab with no gap, so its band edges are less sure.", "HSE06 changes the step in potential across the face by 0.6 eV, far more than usual, so its band edges are less sure.", "Another cut of this face gives 1.2 J/m², as the mean of its two sides.", "The remaining notes are on the crystal's structure and ground state.", "Without a U, the gap in r²SCAN of a compound with moments on an open d shell can be several times too narrow."]}, "run_times": {"this_property": ["The learned potential PET-OMat, first guess at the structure, which DFT may not use (32 atoms): 11 s on 4 vCPUs (AMD EPYC).", "The learned potential PET-OMat, screening and relaxations of candidate slabs, 6 runs: from 14 s (at most 96 atoms) to 7.2 min (at most 195 atoms, 8 faces) on 16 vCPUs (AMD EPYC), summing to 18 min.", "r²SCAN single point, 29 runs (spin-polarised): from 16 s (32 atoms, 16 k-points, cell with vacuum) to 19 min (224 atoms, 6 k-points, cell with vacuum) on 16 vCPUs (AMD EPYC), summing to 2.2 h.", "r²SCAN single point (224 atoms, 22 k-points, spin-polarised, cell with vacuum): 17 min on 32 vCPUs (Intel Xeon).", "r²SCAN relaxation in a fixed cell, 16 runs (spin-polarised, cell with vacuum): from 32 s (32 atoms, 25 k-points, 5 steps) to 26 min (160 atoms, 5 k-points, 7 steps) on 16 vCPUs, summing to 88 min.", "r²SCAN relaxation in a fixed cell (224 atoms, 5 k-points, spin-polarised, cell with vacuum, 6 steps): 13 min on 32 vCPUs (AMD EPYC).", "r²SCAN single point with band energies, 6 runs (spin-polarised): from 16 s (32 atoms, 50 k-points, bands at 1 k-point) to 46 min (224 atoms, 6 k-points, bands at 14 k-points, cell with vacuum) on 16 vCPUs (AMD EPYC), summing to 97 min.", "r²SCAN single point with band energies (32 atoms, 16 k-points, bands at 1 k-point, spin-polarised): 26 s on 4 vCPUs (AMD EPYC).", "HSE06 single point with band energies (32 atoms, 16 k-points, bands at 6 k-points, spin-polarised): 64 s on 16 vCPUs (AMD EPYC).", "HSE06 single point, 4 runs (spin-polarised, cell with vacuum): from 2.8 min (32 atoms, 16 k-points) to 24 min (96 atoms, 6 k-points) on 16 vCPUs (AMD EPYC), summing to 53 min.", "Together these used 119 vCPU-hours.", "These runs were for 6 cuts of its faces together."]}}